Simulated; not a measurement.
{"formula": "CaAl2Sb2O7", "space_group": "R32", "property": "relaxed structure and formation energy", "method": {"name": "r²SCAN", "program": "dft", "known_error": "On oxides and halides in our tests, it missed measured formation enthalpies by 0.07 eV per atom and volumes by 1% on average. Its competing phases and elements may have used one too. Put on one zero, their energies agreed within 0.13 meV per atom in nine of ten, but about one magnetic run in fifty ended in another state."}, "notes": ["A learned potential took the relaxation's first steps, and DFT finished it. No distortion of lower symmetry was looked for, except any that an order of spins or orbitals brings, so the crystal may be unstable against one.", "The values with spin–orbit coupling rest on a further run, with no atom moved. All the others leave it out.", "The hull is built from a list of measured and predicted phases of these elements, in the same method. Most of those were relaxed by a learned potential and then loosely by DFT, which in a few left the potential's cell as it was.", "A label such as O1 counts that element's sites, in the structure's order.", "The formation energy is relative to fcc Ca, fcc Al, rhombohedral Sb and O₂ molecules.", "Our list of phases has no other structure of this formula, so none was compared.", "The gap in r²SCAN is typically 20 to 30% too narrow, by our tests."], "values": {"formation_energy_eV_per_atom": -2.506, "energy_above_hull_meV_per_atom": 54, "cohesive_energy_eV_per_atom": 5.36, "band_gap_eV": 3.67, "gap_is_direct": false, "least_direct_gap_eV": 3.91, "density_g_per_cm3": 4.1, "volume_Å3_per_atom": 15.17, "magnetic_order": "none", "formation_energy_with_spin_orbit_eV_per_atom": -2.501, "band_gap_with_spin_orbit_eV": 3.65, "least_direct_gap_with_spin_orbit_eV": 3.89, "dimensions_of_bonding": 3, "is_polar": false, "nearest_neighbours_Å": {"Al–O": 1.73, "Sb–O": 1.97, "Ca–O": 2.44}, "neighbours": {"Ca": "6 O at 2.44 Å [CaO₆ trigonal prism]", "Al": "4 O (1 at 1.73 and 3 at 1.77 Å) [AlO₄ tetrahedron]", "Sb": "3 O at 1.97 Å [SbO₃ trigonal pyramid]", "O1": "2 Al at 1.73 Å (180° apart)", "O2": "1 Al at 1.77 Å, 1 Sb at 1.97 Å (Al–O–Sb 111°) and 1 Ca at 2.44 Å"}, "shortest_distances_of_other_pairs_Å": {"Al–Sb": 3.08, "Al–Al": 3.45, "Ca–Al": 3.67, "Sb–Sb": 3.95, "Ca–Sb": 3.95}, "lowest_mixture_of_other_formulas": [{"formula": "Ca2Sb2O7", "space_group": "Imma", "share_of_atoms": 0.458, "formation_energy_eV_per_atom": -2.36, "structure_is_from": "the Materials Project"}, {"formula": "Al2O3", "space_group": "R-3c", "share_of_atoms": 0.278, "formation_energy_eV_per_atom": -3.308, "structure_is_from": "the Materials Project"}, {"formula": "Al4Sb2O9", "space_group": "Pbam", "share_of_atoms": 0.208, "formation_energy_eV_per_atom": -2.686, "structure_is_by_analogy": true}, {"formula": "Sb", "share_of_atoms": 0.056}], "energy_above_that_mixture_meV_per_atom": 54}, "structure": {"cell": {"a": 5.271, "c": 22.7}, "sites": [["Ca", "3a", 0, 0, 0], ["Al", "6c", 0, 0, 0.4239], ["Sb", "6c", 0, 0, 0.2221], ["O", "3b", 0, 0, 0.5], ["O", "18f", -0.0004, 0.6311, 0.0654]], "relaxed_in": "r²SCAN", "before_relaxation": {"source": "a calculated one, made by putting other elements into a structure from the Materials Project or the Crystallography Open Database and relaxing it with the learned potential PET-OMat", "space_group": "R32", "cell": {"a": 5.328, "c": 23.016}, "sites": [["Ca", "3a", 0, 0, 0], ["Al", "6c", 0, 0, 0.4243], ["Sb", "6c", 0, 0, 0.2227], ["O", "3b", 0, 0, 0.5], ["O", "18f", 0.0014, 0.6324, 0.0651]]}}, "notes_on_the_results": {"notes": ["Through its 6 O, Ca shares corners with 6 Al and 6 Sb. Through its 4 O, Al shares corners with 3 Ca, 1 Al (Al–O–Al 180°) and 3 Sb. Through its 3 O, Sb shares corners with 3 Ca and 3 Al.", "No moments survive from a start with parallel spins.", "The band gap is indirect, from Γ to a point near k = (0.34, 0.34, 0). The least direct gap lies at a point near k = (0.32, 0.35, 0.2). Here k is in the reciprocal axes of the conventional cell."]}, "run_times": {"relaxation_and_ground_state": ["r²SCAN single point, 3 runs (12 atoms): from 6 s (32 k-points) to 12 s (196 k-points) on 4 vCPUs (Intel Xeon 6975P-C), summing to 27 s.", "r²SCAN relaxation (12 atoms, 49 k-points, 5 steps): 9 s on 4 vCPUs (Intel Xeon 6975P-C).", "r²SCAN single point with band energies, 4 runs (12 atoms, 49 k-points): from 7 s (bands at 26 k-points) to 24 s (bands at 30 k-points) on 4 vCPUs, summing to 53 s.", "r²SCAN+SOC single point with band energies (12 atoms, 32 k-points, bands at 12 k-points): 15 s on 4 vCPUs (AMD EPYC 9R45).", "Together these used 6.9 vCPU-minutes."]}}